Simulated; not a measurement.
{"formula": "NaCl", "space_group": "Fm-3m", "property": "the optical frequencies, with the atoms that move in each", "method": {"name": "lattice dynamics at Γ, starting from the crystal as relaxed in RPBE", "program": "our DFT code", "run_in": "RPBE", "as_run": ["Our DFT code calculated the vibrations at Γ by perturbation theory in RPBE, for the relaxed crystal."], "in_general": "The harmonic frequencies at the zone centre of the primitive cell are calculated in the ground state's own method and magnetic order, for a metal or an insulator. They leave out the longitudinal shift, anharmonicity and the rest of the zone, so they can't show that a crystal is stable. Against 15 or more crystals' measurements, r²SCAN's and HSE06's highest frequency was typically 2 or 3% off, more if soft. Our DFT code gives the force constants, or VASP the forces on displaced atoms, from which our own scripts take them. The scripts impose the crystal's symmetry and the acoustic sum rule, and find the modes."}, "notes": ["Our DFT code calculated the vibrations at Γ by perturbation theory in RPBE, for the relaxed crystal."], "structure": {"cell": {"a": 5.841}, "sites": [["Na", "4a", 0, 0, 0], ["Cl", "4b", 0.5, 0.5, 0.5]], "relaxed_in": "RPBE", "starting_structure": "a measured one from the Crystallography Open Database"}, "values": {"lowest_optical_vibration_at_Γ_in_cm⁻¹": 130, "highest_vibration_at_Γ_without_the_longitudinal_shift_in_cm⁻¹": 130}, "notes_on_the_results": {"notes": ["Optical vibrations at Γ in cm⁻¹: 130 (×3). Its kinetic energy is 61% Na and 39% Cl. In a polar crystal these are the transverse frequencies.", "Each element's frequency in cm⁻¹, if one of its atoms moved in every primitive cell, all in step, with the other atoms held, as a root mean square over sites and directions: Na 101 and Cl 81. The root mean square of all the frequencies at Γ, with the three acoustic ones as zero, is 92 cm⁻¹."]}, "run_times": {"this_calculation": ["Our DFT code, RPBE DFPT Γ-point phonons with their ground state (2 atoms, 6×6×6 k-mesh): 2 s on 4 vCPUs (Intel Xeon)."]}}